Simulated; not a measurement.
{"formula": "Mg5ZrRh6", "space_group": "Cmmm", "property": "relaxed structure and formation energy", "method": {"name": "r²SCAN", "program": "dft", "known_error": "On alloys and other crystals with few anions or none in our tests, it missed measured formation enthalpies by 0.05 eV per atom and volumes by 1.5% on average. Its competing phases and elements may have used any of our builds. Put on one zero, their energies agreed within 0.13 meV per atom in nine of ten, but about one magnetic run in fifty ended in another state."}, "notes": ["A learned potential took the relaxation's first steps, and DFT finished it. No distortion of lower symmetry was looked for, except any that an order of spins or orbitals brings, so the crystal may be unstable against one.", "The hull is built from a list of measured and predicted phases of these elements, in the same method. Most of those were relaxed by a learned potential and then loosely by DFT, which in a few left the potential's cell as it was.", "In our tests the cohesive energies of 22 transition metals missed by 0.4 eV per atom on average, and a compound carries its elements' errors in proportion.", "The states at the Fermi level are averaged over about 0.1 eV.", "A label such as Mg1 counts that element's sites, in the structure's order.", "The formation energy is relative to hcp Mg, ω-Zr (lower in r²SCAN than its usual form) and fcc Rh.", "Our list of phases has no other structure of this formula, so none was compared."], "values": {"formation_energy_eV_per_atom": -0.637, "energy_above_hull_meV_per_atom": 0, "cohesive_energy_eV_per_atom": 4.54, "band_gap_eV": 0.0, "states_at_fermi_level_per_eV_per_atom": 0.39, "unenhanced_sommerfeld_coefficient_mJ_per_K2_per_mol_of_atoms": 0.92, "density_g_per_cm3": 7.56, "volume_Å3_per_atom": 15.2, "magnetic_order": "none", "dimensions_of_bonding": 3, "is_polar": false, "nearest_neighbours_Å": {"Mg–Rh": 2.67, "Zr–Rh": 2.69}, "neighbours": {"Mg1": "8 Rh (4 at 2.69 and 4 at 2.70 Å), 4 Mg at 3.12 Å and 2 Zr at 3.13 Å", "Mg2": "8 Rh at 2.70 Å and 6 Mg (4 at 3.12 and 2 at 3.13 Å)", "Mg3": "8 Rh (2 at 2.67, 4 at 2.71 and 2 at 2.74 Å), 4 Mg (2 at 3.05 and 2 at 3.13 Å) and 2 Zr at 3.15 Å", "Zr": "8 Rh (4 at 2.69 and 4 at 2.71 Å) and 6 Mg (2 at 3.13 and 4 at 3.15 Å)", "Rh1": "6 Mg (4 at 2.70 and 2 at 2.74 Å), 2 Zr at 2.71 Å and 6 Rh (4 at 3.11, 1 at 3.12 and 1 at 3.14 Å)", "Rh2": "7 Mg at 2.67 to 2.71 Å, 1 Zr at 2.69 Å and 6 Rh at 3.11 to 3.14 Å"}, "lowest_mixture_of_other_formulas": [{"formula": "Mg3ZrRh4", "space_group": "P4/mmm", "share_of_atoms": 0.667, "formation_energy_eV_per_atom": -0.708, "structure_is_from": "OQMD"}, {"formula": "MgRh", "space_group": "Pm-3m", "share_of_atoms": 0.333, "formation_energy_eV_per_atom": -0.467, "structure_is_from": "the Materials Project"}], "energy_above_that_mixture_meV_per_atom": -9}, "structure": {"cell": {"a": 4.419, "b": 13.191, "c": 6.258}, "sites": [["Mg", "2a", 0, 0, 0], ["Mg", "4i", 0, 0.3333, 0], ["Mg", "4j", 0, 0.3297, 0.5], ["Zr", "2d", 0, 0, 0.5], ["Rh", "4l", 0, 0.5, 0.249], ["Rh", "8n", 0, 0.1658, 0.2492]], "relaxed_in": "r²SCAN", "before_relaxation": {"source": "a calculated one from the Alexandria database", "space_group": "Cmmm", "cell": {"a": 4.459, "b": 13.298, "c": 6.317}, "sites": [["Mg", "2a", 0, 0, 0], ["Mg", "4i", 0, 0.333, 0], ["Mg", "4j", 0, 0.3304, 0.5], ["Zr", "2d", 0, 0, 0.5], ["Rh", "4l", 0, 0.5, 0.248], ["Rh", "8n", 0, 0.1661, 0.2493]]}}, "notes_on_the_results": {"notes": ["The relaxed crystal is itself among the listed phases, one from Alexandria.", "No lower state came from starting with parallel spins."]}, "run_times": {"relaxation_and_ground_state": ["The learned potential PET-MAD, first guess at the structure, which DFT may not use (12 atoms): 14 s on 4 vCPUs (Intel Xeon).", "r²SCAN single point, 5 runs (12 atoms): from 9 s (200 k-points, light settings) to 32 s (200 k-points, spin-polarised, light settings) on 4 vCPUs, summing to 97 s.", "r²SCAN relaxation, 2 runs (12 atoms): 20 s (192 k-points, 5 steps) and 85 s (480 k-points, 4 steps) on 4 vCPUs (Intel Xeon).", "r²SCAN single point with band energies (12 atoms, 270 k-points, bands at 214 k-points): 40 s on 4 vCPUs (Intel Xeon 6975P-C).", "Together these used 17 vCPU-minutes."]}}